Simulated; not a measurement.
{"formula": "BeO", "space_group": "P4_2/mnm", "property": "point defect", "of": {"defect": "Co on Be's site"}, "method": {"name": "r²SCAN supercell at one k-point, searched from several starting structures in PBEsol, relaxed in VASP, given its energies by single points in our DFT code, corrected for its size, and set against HSE06's band edges", "program": "VASP 6.6.1 for the supercells' structures, with our DFT code for their energies, our DFT code for the band edges and the permittivity, our DFT code for the search for higher spins, and pydefect 0.10.1 for the correction", "known_error": "Twenty-nine levels of Ti to Cu, nearly all in tetrahedral semiconductors, were 0.2 eV from measured ones on average, but both in gaps of over 3.5 eV were 0.8 too high; formation energies were 0.5 eV off for Schottky and Frenkel pairs, nearly all in halides, and a like calculation of neutral oxygen vacancies was 0.8 eV off. All those tests but the oxygen vacancies' had VASP's energies for the supercells, and not our DFT code's. For those energies the cells weren't relaxed again in our DFT code, which would usually change the energies only slightly. A capture's relaxation and emission peak are more sensitive to that."}, "notes": ["Charges from +3 to −3 were calculated, in a supercell of 128 atoms whose images lie 10.7 Å apart. There, at one mean-value k-point, away from Γ, VASP relaxed 34 defect structures with PBEsol, and then, with r²SCAN, the best at each charge that the defect held. A relaxation stops, often at its first step in the second functional, once it is predicted to gain under 4 meV more in the first or 8 meV in the second, and that gain is counted. One that runs out of steps may have up to 50 meV left. The size correction (after Kumagai and Oba) uses a static permittivity of 5.7 to 7.3 by axis.", "Where Co has a partly filled d or f shell, its levels are less sure, since r²SCAN misplaces such a shell.", "The remaining notes are on the crystal's structure and ground state.", "A real form can lie above another if it is made at high pressure or temperature. DFT can also misrank two forms, as r²SCAN puts rutile above anatase, and hcp Co above bcc.", "The gap in r²SCAN is typically 20 to 30% too narrow, by our tests."], "caution": "Some of these results are doubtful; see the notes after them.", "values": {"host_band_gap_eV": 9.14, "stable_charges": [2, 1, 0, -1, -2, -3], "further_charges_may_be_stable": true, "transition_levels": [{"charges": "+2/+1", "above_valence_band_eV": 0.4, "below_conduction_band_eV": 8.74}, {"charges": "+1/0", "above_valence_band_eV": 2.42, "below_conduction_band_eV": 6.71}, {"charges": "0/-1", "above_valence_band_eV": 6.27, "below_conduction_band_eV": 2.87}, {"charges": "-1/-2", "above_valence_band_eV": 8.06, "below_conduction_band_eV": 1.08}, {"charges": "-2/-3", "above_valence_band_eV": 8.71, "below_conduction_band_eV": 0.43}], "formation_energy_with_fermi_level_at_valence_band_top_eV": {"+2": -1.26, "+1": -0.86, "0": 1.56, "-1": 7.83, "-2": 15.89, "-3": 24.61}, "formation_energy_with_fermi_level_in_mid_gap_eV": 1.56, "growth_for_these_energies": {"favours_the_defect": "most", "chemical_potentials_from_elements_at_0_K_eV": {"Co": 0.0, "Be": -3.54}, "in_equilibrium_with": ["elemental Co", "solid Co₃O₄ from the Materials Project"]}, "unpaired_electrons": {"+2": 5, "+1": 4, "0": 3, "-1": 2, "-2": 1, "-3": 0}, "capture_of_a_carrier": {"charge_before": -1, "captures": "hole", "zero_phonon_line_eV": 6.27, "relaxation_energy_eV": 1.16, "mean_phonon_energy_meV": 103, "huang_rhys_factor": 11.2, "classical_barrier_to_nonradiative_capture_eV": 5.65, "emission_peak_if_radiative_eV": 5.11, "emission_width_at_300_K_eV": 0.83}}, "structure": {"cell": {"a": 4.604, "c": 2.683}, "sites": [["Be", "4f", 0.1733, 0.1733, 0], ["O", "4g", 0.1889, 0.8111, 0]], "relaxed_in": "r²SCAN", "starting_structure": "a calculated one from the Materials Project"}, "ground_state": {"method": "r²SCAN", "program": "our DFT code", "energy_above_hull_meV_per_atom": 15, "magnetic_order": "none"}, "notes_on_the_results": {"notes": ["Aligned by the mean electrostatic potential, HSE06's valence-band top lies 0.88 eV below r²SCAN's, and its conduction-band bottom 0.15 eV above r²SCAN's, whose gap is 8.10 eV with the supercell's settings. Unless it is said below, a deep level stays put while those edges move, so its depth changes by that edge's shift.", "The formation energies and levels are from single points in our DFT code with r²SCAN, at the same k-point, on the structures that VASP relaxed: the perfect cell's and the defect's at charges of +3, +2, +1, 0, −1, −2 and −3. The elements' energies are our DFT code's too, as the chemical potentials are. The structures, the spins, the orbitals that decide which states count and the relaxation that follows a capture are VASP's. So are r²SCAN's own gap and band edges above, and the energy by which the perfect crystal traps a carrier, which therefore compares only roughly with the energies here.", "At a charge of +1, with four unpaired electrons and 78% of the atoms' spin on one Co, it has 4 O at 1.76 to 1.89 Å, where Be had 4 O at 1.61 to 1.67 Å. At a charge of 0, with three unpaired electrons and 89% of the atoms' spin on one Co, it has 4 O at 1.86 to 1.93 Å, where Be had 4 O at 1.61 to 1.67 Å. At a charge of +2, with five unpaired electrons and 67% of the atoms' spin on one Co, it has 4 O at 1.75 to 1.81 Å, where Be had 4 O at 1.61 to 1.67 Å. At a charge of −1, with two unpaired electrons and 95% of the atoms' spin on one Co, it has 4 O at 1.84 to 2.03 Å, where Be had 4 O at 1.61 to 1.67 Å. At a charge of −2, with one unpaired electron and 86% of the atoms' spin on one Co, it has 4 O at 1.84 to 2.24 Å and 1 Be at 2.17 Å, where Be had 4 O at 1.61 to 1.67 Å, and lies 0.5 Å off the site, and one Be atom has moved 0.8 Å towards the defect's site.", "Where a closed shell's last filled and first empty orbitals lay close in energy and were at least partly localised, our DFT code relaxed it in r²SCAN both without spin and as a triplet. For the charge of +3, where they lay 0.41 eV apart, the triplet was then relaxed in VASP too, and there it lies 0.24 eV lower than the closed shell, and so takes its place. The same test on that triplet gave a quintet, which puts a hole into the valence band, and so isn't counted as a state of the defect; its total energy is 0.10 eV higher than the triplet's. With the true, wider gap the defect might hold such a quintet, so the spin at +3 is unsure in r²SCAN. No state with opposed spins and no net moment was sought.", "At a charge of −1 the defect can capture a hole from the valence-band top, which frees 6.27 eV. The atoms then move, by 1.5 amu^½ Å in mass-weighted distance, and give 1.16 eV to phonons, so the emission peaks at 5.11 eV. Of that relaxation, 0.42 eV is the correction for the cell's size, mostly for the ions' polarisation beyond it. The motion and its forces are only those within the cell. By the forces that set off that motion, the phonons' mean energy is 103 meV, and so the Huang–Rhys factor is 11. That makes the band 0.81 eV wide at half its height in the cold, and 0.83 eV at 300 K. The two states' parabolas cross 5.7 eV up, which is the classical barrier to capture without light. Any error in HSE06's gap passes into these energies. Stiff modes rule the phonons' mean energy, so the Huang–Rhys factor is a lower bound. This isn't the light of a transition within Co's own d or f shells, which wasn't calculated. The hole is taken from its band's edge, though by this method it first traps itself in this crystal, by 0.71 eV, which would lower the zero-phonon line by as much. In our tests in GaN, this method's emission peaks were 0.15 to 0.9 eV too low.", "This method gives each carrier all of its band edge's move from r²SCAN to HSE06, or none of it, though a carrier may really take a part. Carriers that several atoms near the defect share are given none, which may leave the calculated state too low at a charge of +3 and +2. So the energy at a charge of +3 turns on that, and isn't settled.", "These numbers aren't settled, and are only for information. With the Fermi level at the valence-band top, the formation energy came out at −0.82 eV at a charge of +3.", "O₂ is taken as no richer than at 1000 K and 1 bar, and all else is at 0 K. With the Fermi level less than 0.86 eV above the valence-band top, or less than 1.31 eV below the conduction-band bottom, its energy is below zero, so it would form until it had pushed the Fermi level back.", "The size correction reaches 2.2 eV, so the energy at a charge of −3 is less sure. The level (+2/+1) lies inside r²SCAN's own valence band, and would leave the gap if it moved with that edge to HSE06's. By this method, the last hole at a charge of +2 is bound hardly more deeply, if at all, than one that traps itself in the perfect crystal, which gains 0.71 eV with its self-interaction avoided. So it may belong or pass to the host, and that charge may not be stable. Its structure at a charge of −3 isn't described here, and may differ by bonds that are broken or made. Only the nearest neighbours are listed, so longer bonds may be left out. HSE06 often makes so wide a gap too narrow, by a few tenths of an eV or, in the widest, by over 2 eV, so levels may lie further from one edge or both than is given, and one just inside the true gap may be missed. The edges' error also passes into the formation energies of charged states, and of those with a shallow or localised carrier.", "The remaining notes are on the crystal's structure and ground state.", "The crystal lies 15 meV per atom above another structure of this formula, a measured one (COD 9008861) in space group P6_3mc."]}, "run_times": {"this_property": ["Our DFT code, r²SCAN single point, 9 runs: from 4 s (8 atoms, 160 k-points) to 1.9 min (128 atoms, 1 k-point, spin-polarised, charged cell) on 4 vCPUs, summing to 11 min.", "Our DFT code, HSE06 single point with band energies (8 atoms, 108 k-points, bands at 1 k-point): 7 s on 16 vCPUs (AMD EPYC).", "Our DFT code, r²SCAN single point with band energies (8 atoms, 539 k-points, bands at 4 k-points): 5 s on 4 vCPUs (AMD EPYC).", "Our DFT code, r²SCAN DFPT Γ-point phonons, permittivity and Born charges with their ground state (8 atoms, 160 k-points, further k-points of its own for the field's response): 12 s on 4 vCPUs (AMD EPYC).", "pydefect, finite-size charge corrections, 43 runs: 2 to 5 s each on 4 vCPUs, summing to 1.8 min.", "Our DFT code, r²SCAN relaxation of a supercell's atoms, to compare its spins, 4 runs (128 atoms, 1 k-point): from 46 s (2 steps) to 5.8 min (spin-polarised, 4 steps) on 4 vCPUs (Intel Xeon), summing to 13 min.", "Its runs, timed or not, include those on the perfect crystal, and any on an element, but not those behind its hull of competing phases."]}}